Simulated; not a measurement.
{"formula": "Cs2Na2CeSe4", "space_group": "C2/m", "property": "spin–orbit splittings at the band edges", "method": {"name": "r²SCAN with spin–orbit coupling", "program": "dft", "known_error": "In our tests on 11 semiconductors with no atom heavier than tellurium, r²SCAN's split-off energies were typically 5% under the measured ones (in Carrier and Wei, arXiv:cond-mat/0403409), while its gaps are usually too narrow, and its spin splittings have had only one test against measurement (Sakano et al., arXiv:1205.3005)."}, "notes": ["The bands, and so the gap, were made self-consistent with spin–orbit coupling, with no atom moved.", "The crystal has an inversion, which with time reversal keeps every level twofold, so no band's spins are split.", "Coordinates of k are in the reciprocal axes of the conventional cell.", "The remaining notes are on the crystal's structure and ground state.", "r²SCAN leaves the 4f electron of trivalent Ce at the Fermi level, which can make an insulator a metal. A partly filled 4f shell has several states in r²SCAN, and a calculation can end in one that is up to 0.1 eV per atom above the lowest."], "caution": "The crystal's structure or ground state is in some doubt; see the notes after the results.", "values": {"r²SCAN_gap_without_the_coupling_eV": 0.98, "r²SCAN_gap_with_the_coupling_eV": 0.86, "valence_top_at": "zone-boundary point k = (1, 0, −0.5)", "conduction_bottom_at": "zone-boundary point k = (0.5, 0.5, 0)", "valence_spin_splitting_meV": 0, "valence_spin_splitting_coefficient_α_eV_Å": 0, "conduction_spin_splitting_meV": 0, "conduction_spin_splitting_coefficient_α_eV_Å": 0}, "structure": {"cell": {"a": 16.5, "b": 4.493, "c": 8.273, "beta": 109.95}, "sites": [["Cs", "4i", 0.136, 0, 0.5619], ["Na", "4i", 0.3206, 0, 0.0245], ["Ce", "2a", 0, 0, 0], ["Se", "4i", 0.184, 0, 0.1707], ["Se", "4i", 0.4935, 0, 0.2247]], "relaxed_in": "r²SCAN+rVV10", "starting_structure": "a calculated one from the Alexandria database"}, "ground_state": {"method": "r²SCAN+rVV10", "program": "dft", "energy_above_hull_meV_per_atom": 32, "magnetic_order": "none"}, "notes_on_the_results": {"notes": ["Without the coupling, neither edge is a threefold level that lies clear of the other bands, so no split-off energy is given.", "The remaining notes are on the crystal's structure and ground state.", "At its size, the gap in r²SCAN+rVV10 is typically 20 to 40% too narrow, by our tests, and can be under half the real one.", "Its Ce comes out tetravalent, with no moment, which is doubtful in a compound without N, O, F or Cl: in our tests Ce was trivalent in all 30 such compounds that had a gap and a measured structure, though most of their formulas ask for that. So the real crystal, if it exists, may have moments on Ce, and then a narrower gap or none, whatever the method's usual error."]}, "run_times": {"this_property": ["r²SCAN single point, 2 runs (9 atoms): 9 s (36 k-points) and 36 s (144 k-points) on 4 vCPUs (Intel Xeon).", "r²SCAN single point with band energies (9 atoms, 36 k-points, bands at 86 k-points): 19 s on 16 vCPUs (Intel Xeon).", "r²SCAN single point with band energies (9 atoms, 36 k-points, bands at 44 k-points): 28 s on 4 vCPUs (Intel Xeon).", "r²SCAN+SOC single point with band energies (9 atoms, 36 k-points, with a search for the band edges over many further k-points): 7 s on 16 vCPUs (AMD EPYC).", "Together these used 12 vCPU-minutes."]}}